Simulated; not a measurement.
{"formula": "In12Ga4Ir2O15", "space_group": "Pnn2", "property": "spin–orbit splittings at the band edges", "method": {"name": "r²SCAN with spin–orbit coupling", "program": "dft", "known_error": "In our tests on 11 semiconductors with no atom heavier than tellurium, r²SCAN's split-off energies were typically 5% under the measured ones (in Carrier and Wei, arXiv:cond-mat/0403409), while its gaps are usually too narrow, and its spin splittings have had only one test against measurement (Sakano et al., arXiv:1205.3005)."}, "notes": ["The bands, and so the gap, were made self-consistent with spin–orbit coupling, with no atom moved.", "Coordinates of k are in the reciprocal axes of the conventional cell.", "The remaining notes are on the crystal's structure and ground state.", "The gap of an oxide of Zn, Cd, In or tetravalent Sn in r²SCAN is often half the real one."], "structure": {"cell": {"a": 6.834, "b": 19.623, "c": 7.488}, "sites": [["In", "2a", 0, 0, 0], ["In", "2b", 0, 0.5, 0.4584], ["In", "4c", 0.0248, 0.1341, 0.2451], ["In", "4c", 0.0246, 0.3783, 0.7654], ["In", "4c", 0.0363, 0.1264, 0.7491], ["In", "4c", 0.0424, 0.3684, 0.2227], ["In", "4c", 0.2329, 0.7569, 0.9957], ["Ga", "4c", 0.224, 0.751, 0.4931], ["Ga", "4c", 0.2434, 0.5142, 1.0191], ["Ir", "4c", 0.2315, 0.8922, 0.9971], ["O", "2a", 0, 0, 0.5779], ["O", "4c", 0.0042, 0.8108, 0.5001], ["O", "4c", 0.0421, 0.3011, 0.9892], ["O", "4c", 0.1126, 0.4349, 0.9991], ["O", "4c", 0.2037, 0.5647, 0.2314], ["O", "4c", 0.2222, 0.7046, 0.2784], ["O", "4c", 0.2295, 0.7049, 0.7072], ["O", "4c", 0.2451, 0.5716, 0.8237]], "relaxed_in": "r²SCAN", "starting_structure": "a calculated one from the Materials Project"}, "values": {"r²SCAN_gap_without_the_coupling_eV": 1.84, "r²SCAN_gap_with_the_coupling_eV": 1.83, "valence_top_at": "near k = (0.04, 0, 0)", "conduction_bottom_at": "Γ", "valence_spin_splitting_meV": 6, "valence_spin_splitting_coefficient_α_eV_Å": 0.09, "conduction_spin_splitting_meV": 0, "conduction_spin_splitting_coefficient_α_eV_Å": 0.07}, "ground_state": {"method": "r²SCAN", "program": "dft", "energy_above_hull_meV_per_atom": 0, "magnetic_order": "none"}, "notes_on_the_results": {"notes": ["Without the coupling, neither edge is a threefold level that lies clear of the other bands, so no split-off energy is given.", "Spins at the valence edge: the band's two branches lie 6.2 meV apart. The edge lies 0.038 Å⁻¹ from Γ, where time reversal makes them meet, and 1.6 meV higher than the band there. Near Γ they part by 2αk, with a linear coefficient α of 0.09 eV Å along [1 0 0] and next to nothing across it. The spins keep mostly to one axis, along [0 1 0]. Their component along it makes up 100% of their squared length, with each direction of k weighted by its splitting squared. Rashba's pattern makes up 46% of the spins' squared length, with the same weights.", "Spins at the conduction edge: the band's two branches lie within 1 meV of each other. Near Γ they part by 2αk, with a linear coefficient α of 0.07 eV Å along [0 1 0], under 0.05 along [1 0 0], and next to nothing at right angles to both. The spins circle round the point at right angles to k, in Rashba's pattern. Their component along any one axis makes up at most 68% of their squared length, with each direction of k weighted by its splitting squared. Rashba's pattern makes up 97% of the spins' squared length, with the same weights."]}, "run_times": {"this_property": ["r²SCAN+SOC single point with band energies (66 atoms, 12 k-points, with a search for the band edges over many further k-points): 15 min on 16 vCPUs (AMD EPYC)."]}}